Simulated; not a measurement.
{"material": "amorphous As₃₀Ga₅Te₆₅", "family": "selector and phase-change alloys", "design": {"base": "Te", "second": "As", "second_percent": 30, "third": "Ga", "third_percent": 5, "fourth": null, "fourth_percent": 0}, "nominal_atomic_percent": {"As": 30.0, "Ga": 5.0, "Te": 65.0}, "method": "One cell of this glass, which learned potentials quenched from the melt and DFT then relaxed. One cell's values scatter about the glass's. The melts were cooled under a load, which was chosen to bring six trial glasses near their measured densities. So fast a quench leaves more disorder than a real glass has, and the composition may really crystallise or unmix. VASP then calculated the cells in r²SCAN+rVV10 at one k-point, without spin. A cell counts as relaxed if no force is over 0.15 eV/Å. A learned potential proposes how the ions follow a strain or a field, and directions in which it slides are pinned. That can leave one cell's modulus a fifth too high. The moduli are Voigt's averages, an upper bound. Neighbours are counted within 0.4 Å of the sum of their covalent radii but not across four-membered rings, and their means are over the atoms. The mean bond length averages each kind of bond's median. The formation energy is from the elements' crystals and molecules, whose runs had their own cutoff and k-meshes, with no correction. The electrons' responses are plain r²SCAN's. The spectrum is of independent electrons on a finer mesh, with the empty bands raised by HSE06's shift. Tauc's line is fitted where α is 100,000 to 400,000 per cm. The index is at 1550 nm, from that spectrum alone. The index leaves out the defects' absorption, below the Tauc gap or under 0.25 eV in r²SCAN. A nearly gapless cell's index can be a fifth from the others'.", "check_against_measurements": {"summary": "Against measurements on chalcogenide films and glasses, this method's mean error, and its root-mean-square error in a change, were: density 3% low and 4% (32 cases, and 1 with no value); Young's modulus 14% low and 20% (32 cases); index 7% high and 11% (18 cases); dielectric constant κ 4% high and 24% (8 cases, and 2 with no value); Tauc gap 22% low and 29% (27 cases). Over amorphous materials of all sorts, they were 1% high and 2% for 50 bond lengths, and 1% high and 13% for 53 coordination numbers. Between like materials the Tauc gap did no better than predicting no change. There were too few cases to judge dielectric constant κ. No formation energy or thermal conductivity was compared.", "properties": {"density": {"bar": "met", "least_change_taken_as_resolved": "10%"}, "Young's modulus": {"bar": "missed, with an error in a change of 20%, against a bar of 13% and 44% for predicting no change", "least_change_taken_as_resolved": "22%"}, "refractive index": {"bar": "missed, with an error in a change of 11%, against a bar of 3.5% and 22% for predicting no change", "least_change_taken_as_resolved": "13%"}, "mean bond length": {"bar": "missed, with an error in a change of 2.7% among films, against a bar of 2% and 22% for predicting no change", "least_change_taken_as_resolved": "4%"}, "mean coordination number": {"bar": "missed, with an error in a change of 13% (15% among films), against a bar of 10% and 69% for predicting no change", "least_change_taken_as_resolved": "17%"}}, "failed": {"Tauc gap, between like materials": "an error in a change of 29%, against a bar of 9% and 24% for predicting no change"}}, "atoms_in_the_cell": {"As": 31, "Ga": 5, "Te": 67}, "density_g_per_cm3": 5.496, "youngs_modulus_gpa": 20.185, "mean_coordination": 2.563, "mean_bond_length_angstrom": 2.679, "formation_energy_ev_per_atom": 0.066, "refractive_index": 4.673, "tauc_gap_ev": 0.659, "bulk_modulus_gpa": 18.283, "shear_modulus_gpa": 7.669, "hse06_gap_between_levels_at_gamma_ev": 0.298, "failures": ["It gave no response to a field. Its gap in r²SCAN is under 0.25 eV, which is too narrow for a finite field."], "structure_from_the_learned_potential": {"cubic_cell_side_angstrom": 14.953, "positions_angstrom": {"As": [[7.442, 8.027, 8.893], [2.287, 11.328, 7.65], [1.286, 3.08, 1.194], [13.582, 5.539, 3.055], [3.991, 13.206, 0.155], [1.536, 7.788, 5.686], [14.867, 7.868, 14.608], [9.205, 9.742, 8.791], [6.653, 4.69, 13.462], [5.606, 12.78, 5.577], [7.016, 9.955, 11.387], [11.279, 10.833, 4.142], [8.06, 7.371, 6.587], [0.766, 5.637, 8.822], [1.565, 8.395, 12.852], [14.676, 10.181, 0.595], [8.706, 13.096, 10.82], [14.841, 11.615, 6.941], [8.734, 8.593, 2.82], [8.166, 1.551, 12.174], [4.753, 11.966, 2.129], [9.797, 12.707, 4.84], [12.414, 11.75, 10.514], [14.33, 11.358, 12.044], [3.969, 5.205, 5.672], [0.132, 2.285, 6.859], [13.001, 8.065, 12.979], [14.62, 9.011, 11.352], [2.673, 4.744, 2.424], [10.573, 8.874, 10.689], [8.519, 0.488, 9.965]], "Ga": [[2.412, 1.4, 4.231], [11.767, 0.259, 12.381], [10.323, 3.78, 13.948], [4.087, 7.591, 9.006], [12.047, 14.811, 7.605]], "Te": [[4.3, 2.543, 2.717], [4.773, 5.211, 8.175], [5.378, 6.999, 4.277], [3.755, 5.849, 0.333], [3.089, 9.932, 2.04], [5.594, 0.638, 12.732], [9.441, 2.055, 3.301], [2.569, 14.318, 10.361], [9.27, 9.827, 12.754], [9.854, 6.298, 10.614], [14.273, 4.609, 0.15], [6.283, 12.477, 11.583], [1.93, 14.418, 1.191], [2.747, 2.159, 6.716], [1.385, 5.781, 11.942], [6.301, 14.723, 4.034], [0.075, 2.32, 3.357], [13.267, 12.329, 3.261], [10.876, 12.527, 7.224], [9.541, 5.08, 4.517], [7.173, 3.751, 11.053], [1.583, 8.168, 8.587], [2.321, 13.753, 3.938], [12.654, 11.087, 14.099], [0.296, 1.858, 12.947], [10.54, 8.171, 7.143], [7.182, 13.235, 7.617], [4.318, 3.45, 13.823], [12.119, 14.793, 3.594], [7.817, 10.968, 5.287], [6.124, 14.81, 0.406], [5.919, 3.636, 4.869], [10.822, 2.081, 7.347], [0.72, 7.249, 2.972], [10.962, 2.647, 11.664], [8.647, 0.914, 5.744], [4.631, 6.802, 11.483], [4.142, 9.431, 4.678], [8.026, 3.115, 0.13], [13.093, 14.32, 10.15], [13.145, 6.163, 9.166], [8.184, 4.764, 6.99], [13.391, 10.21, 8.587], [6.126, 0.537, 8.925], [5.456, 9.603, 8.183], [14.369, 14.729, 6.361], [9.71, 13.78, 13.159], [9.95, 14.612, 1.822], [6.781, 8.543, 1.062], [2.189, 11.389, 10.258], [1.057, 14.172, 12.76], [12.353, 5.401, 5.509], [1.828, 10.992, 14.226], [0.333, 5.42, 6.168], [13.499, 5.564, 11.876], [10.133, 10.548, 1.8], [6.699, 11.224, 0.428], [5.045, 9.15, 12.921], [12.432, 7.695, 2.104], [14.818, 2.497, 9.509], [9.987, 6.456, 1.672], [11.959, 3.341, 1.056], [9.762, 6.314, 13.449], [14.691, 9.66, 5.16], [3.064, 13.776, 7.103], [2.422, 2.367, 10.519], [13.344, 0.343, 14.468]]}}, "structure_relaxed_by_dft": {"cubic_cell_side_angstrom": 15.022, "positions_angstrom": {"As": [[7.581, 8.003, 8.668], [2.304, 11.425, 7.675], [1.373, 3.251, 1.314], [13.474, 5.452, 3.044], [3.846, 13.277, 0.216], [1.589, 7.789, 5.69], [14.755, 7.733, 14.726], [9.327, 9.761, 8.799], [6.65, 4.856, 13.668], [5.884, 12.81, 5.658], [7.024, 10.009, 11.266], [11.267, 10.936, 4.001], [8.291, 7.387, 6.361], [0.822, 5.721, 8.899], [1.542, 8.443, 13.168], [14.512, 10.018, 0.714], [8.806, 13.285, 10.913], [14.932, 11.718, 6.951], [8.646, 8.73, 2.686], [7.992, 1.644, 12.416], [4.736, 11.996, 2.119], [9.92, 12.921, 4.751], [12.389, 11.749, 10.62], [14.253, 11.329, 12.264], [4.128, 5.388, 5.585], [0.215, 2.293, 7.021], [13.03, 8.069, 12.927], [14.806, 9.036, 11.475], [2.632, 5.039, 2.535], [10.665, 8.941, 10.755], [8.545, 0.673, 10.178]], "Ga": [[2.381, 1.429, 4.273], [11.708, 0.219, 12.633], [10.324, 3.843, 14.204], [4.179, 7.658, 8.976], [12.131, 14.704, 7.694]], "Te": [[4.227, 2.542, 2.706], [4.98, 5.315, 8.081], [5.495, 7.161, 4.196], [3.676, 6.144, 0.4], [2.944, 10.051, 2.154], [5.421, 0.873, 12.89], [9.549, 1.968, 3.228], [2.955, 14.41, 10.388], [9.259, 9.902, 12.733], [10.12, 6.351, 10.673], [14.3, 4.231, 14.9], [6.369, 12.544, 11.464], [1.878, 14.581, 1.338], [2.8, 2.121, 6.801], [1.319, 5.808, 12.02], [6.234, 14.712, 3.946], [0.066, 2.366, 3.387], [13.383, 12.336, 3.241], [10.972, 12.45, 7.144], [9.819, 4.636, 4.596], [7.177, 3.861, 11.256], [1.661, 8.27, 8.559], [2.255, 13.84, 4.056], [12.529, 10.961, 14.238], [0.289, 1.627, 13.212], [10.695, 8.293, 7.073], [7.441, 13.602, 7.641], [4.271, 3.702, 14.029], [12.148, 14.8, 3.589], [7.924, 11.1, 5.122], [6.046, 14.799, 0.352], [5.891, 3.614, 4.75], [10.681, 1.756, 7.402], [0.659, 7.119, 3.017], [11.005, 2.635, 11.946], [8.544, 0.764, 5.686], [4.69, 6.884, 11.441], [4.095, 9.482, 4.725], [7.968, 3.202, 0.245], [12.981, 14.332, 10.321], [13.255, 6.234, 9.177], [8.223, 4.781, 6.9], [13.483, 10.349, 8.648], [6.246, 0.802, 8.906], [5.609, 9.657, 8.13], [14.504, 14.755, 6.546], [9.623, 13.849, 13.372], [10.031, 14.433, 1.781], [6.732, 8.684, 0.879], [2.403, 11.459, 10.232], [1.019, 14.056, 12.353], [12.607, 5.13, 5.586], [1.551, 11.065, 14.392], [0.464, 5.362, 6.233], [13.516, 5.617, 11.898], [10.08, 10.676, 1.675], [6.659, 11.4, 0.334], [4.933, 9.318, 12.723], [12.353, 7.699, 2.309], [0.086, 2.588, 9.66], [9.872, 6.568, 1.643], [12.01, 3.295, 1.214], [9.919, 6.41, 13.626], [14.923, 9.779, 5.102], [3.141, 13.901, 7.164], [2.637, 2.391, 10.616], [13.5, 14.937, 14.503]]}}, "run_times": ["melt and quench on a learned NEP in LAMMPS, and an anneal on PET-MAD-S 1.6, 6 runs (97 to 103 atoms): 967 to 1,120 s each on 4 vCPUs (AMD EPYC).", "r²SCAN+rVV10 relaxation in VASP, 6 runs (97 to 103 atoms): 697 to 2,685 s each on 16 vCPUs (AMD EPYC).", "a step, with no result, 4 runs: 74 to 183 s each on 16 vCPUs (AMD EPYC, Intel Xeon).", "r²SCAN+rVV10 elastic constants in VASP, 6 runs (97 to 103 atoms): 1,058 to 2,227 s each on 16 vCPUs (AMD EPYC).", "HSE06 levels in VASP, 4 runs (97 to 103 atoms): 197 to 767 s each on 16 vCPUs (AMD EPYC, Intel Xeon).", "r²SCAN optical spectrum in VASP, 4 runs (97 to 103 atoms): 695 to 945 s each on 16 vCPUs (AMD EPYC)."]}